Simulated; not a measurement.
{"formula": "C9H10N4O4", "space_group": "P-1", "property": "spin–orbit splittings at the band edges", "method": {"name": "r²SCAN with spin–orbit coupling", "program": "dft", "known_error": "In our tests on 11 semiconductors with no atom heavier than tellurium, r²SCAN's split-off energies were typically 5% under the measured ones (in Carrier and Wei, arXiv:cond-mat/0403409), while its gaps are usually too narrow, and its spin splittings have had only one test against measurement (Sakano et al., arXiv:1205.3005)."}, "notes": ["The bands, and so the gap, were made self-consistent with spin–orbit coupling, with no atom moved.", "The crystal has an inversion, which with time reversal keeps every level twofold, so no band's spins are split.", "Coordinates of k are in the reciprocal axes of the conventional cell."], "caution": "The crystal's structure or ground state is in some doubt; see the notes after the results.", "values": {"r²SCAN_gap_without_the_coupling_eV": 1.92, "r²SCAN_gap_with_the_coupling_eV": 1.92, "valence_top_at": "Γ", "conduction_bottom_at": "zone-boundary point k = (0, 0, 0.5)", "valence_spin_splitting_meV": 0, "valence_spin_splitting_coefficient_α_eV_Å": 0, "conduction_spin_splitting_meV": 0, "conduction_spin_splitting_coefficient_α_eV_Å": 0}, "structure": {"cell": {"a": 6.946, "b": 8.082, "c": 9.933, "alpha": 67.07, "beta": 88.18, "gamma": 76}, "sites": [["C", "2i", 0.0055, 0.2594, 0.4971], ["C", "2i", 0.026, 0.3226, 0.3426], ["C", "2i", 0.1009, 0.7028, 0.7489], ["C", "2i", 0.1544, 0.8233, 0.4485], ["C", "2i", 0.2031, 0.1621, 0.9775], ["C", "2i", 0.2308, 0.228, 0.818], ["C", "2i", 0.25, 0.7893, 0.6894], ["C", "2i", 0.2786, 0.8478, 0.5391], ["C", "2i", 0.4085, 0.3013, 0.7626], ["H", "2i", 0.062, 0.1241, 1.002], ["H", "2i", 0.0829, 0.6542, 0.8654], ["H", "2i", 0.1717, 0.8696, 0.3321], ["H", "2i", 0.2123, 0.2686, 0.0174], ["H", "2i", 0.2451, 0.3305, 0.5463], ["H", "2i", 0.3255, 0.0422, 0.0368], ["H", "2i", 0.3706, 0.4338, 0.6677], ["H", "2i", 0.3977, 0.9136, 0.4951], ["H", "2i", 0.4854, 0.3204, 0.8471], ["H", "2i", 0.5124, 0.2028, 0.7276], ["O", "2i", 0.183, 0.4744, 0.1414], ["O", "2i", 0.2991, 0.4325, 0.3548], ["O", "2i", 0.3525, 0.7693, 0.9141], ["O", "2i", 0.4911, 0.0985, 0.2748], ["N", "2i", 0.0998, 0.2137, 0.7366], ["N", "2i", 0.1304, 0.2737, 0.5902], ["N", "2i", 0.1776, 0.4153, 0.2747], ["N", "2i", 0.3786, 0.8209, 0.7831]], "relaxed_in": "r²SCAN+rVV10", "starting_structure": "a measured one from the Crystallography Open Database"}, "ground_state": {"method": "r²SCAN+rVV10", "program": "dft", "energy_above_hull_meV_per_atom": 462, "magnetic_order": "none"}, "notes_on_the_results": {"notes": ["Without the coupling, neither edge is a threefold level that lies clear of the other bands, so no split-off energy is given.", "The remaining notes are on the crystal's structure and ground state.", "In our tests on crystals of molecules, so narrow a gap in r²SCAN+rVV10 was typically 25 to 40% narrower than HSE06's, which may itself be too narrow."]}, "run_times": {"this_property": ["r²SCAN single point, 2 runs (54 atoms): 6 s (24 k-points) and 17 s (96 k-points) on 16 vCPUs (AMD EPYC).", "r²SCAN single point with band energies, 2 runs (54 atoms, 24 k-points): 12 s (bands at 15 k-points) and 43 s (bands at 107 k-points) on 16 vCPUs (Intel Xeon).", "r²SCAN+SOC single point with band energies (54 atoms, 24 k-points, with a search for the band edges over many further k-points): 46 s on 16 vCPUs (Intel Xeon).", "Together these used 33 vCPU-minutes."]}}